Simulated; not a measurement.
{"formula": "Pb7SnTe8", "space_group": "Fm-3m", "property": "surface energy and band edges", "of": {"face": "(1 0 0)", "terminations": ["Pb3SnTe4, with Pb4Te4 at 3.24 Å beneath it as cut", "Pb4Te4, with Pb3SnTe4 at 3.24 Å beneath it as cut"]}, "method": {"name": "r²SCAN+rVV10 on a slab, with HSE06 for the band edges that are marked so", "program": "dft", "known_error": "In our tests on ten faces, ionisation energies were on average 0.4 eV off in HSE06 and 0.8 in r²SCAN, and up to 1.1 and 1.7 too low (MgO), and seven faces' affinities 0.3 and 0.4 eV off on average, and up to 0.9 and 1.2; the surface energy is untested."}, "notes": ["The cut breaks 8.4 Pb–Te (3.24 to 3.27 Å) and 1.2 Sn–Te (3.20 Å) bonds per nm², for the two new faces together.", "The slab's two sides differ, so its energy and stress are their means, and any pair of numbers is in the order of the terminations.", "The slab is bare and stoichiometric. A learned potential (PET-OMat) chose its cut and starting positions, from which r²SCAN+rVV10 relaxed it, with its middle held. A reconstruction may have been missed.", "The remaining notes are on the crystal's structure and ground state.", "Without spin–orbit coupling, the gap in r²SCAN+rVV10 of a compound of Pb, Bi or Po can be far wider than the real one, as it is in PbTe and Bi₂Te₃.", "With spin–orbit coupling a gap in r²SCAN+rVV10 is usually too narrow, so it needn't be nearer the real one than the gap without."], "caution": "Some of these results are doubtful; see the notes after them.", "values": {"mean_surface_energy_J_per_m2": 0.34, "ionisation_energy_eV": [4.3, 4.17], "electron_affinity_eV": [3.71, 3.58], "ionisation_energy_hse06_eV": [4.37, 4.24], "electron_affinity_hse06_eV": [3.64, 3.51], "mean_tensile_surface_stress_averaged_over_directions_N_per_m": 0.0, "outer_atoms_move_out_from_slab_middle_A": [{"Pb": -0.15, "Sn": -0.18, "Te": 0.02}, {"Te": 0.01, "Pb": -0.14}]}, "structure": {"cell": {"a": 12.943}, "sites": [["Pb", "4a", 0, 0, 0], ["Pb", "24d", 0, 0.25, 0.25], ["Sn", "4b", 0.5, 0.5, 0.5], ["Te", "8c", 0.25, 0.25, 0.25], ["Te", "24e", 0.2527, 0, 0]], "relaxed_in": "r²SCAN+rVV10", "starting_structure": "an ordered model of a disordered alloy, made by putting other elements into a structure from the Materials Project or the Crystallography Open Database and relaxing it with the learned potential PET-OMat", "slab": {"atoms": 48, "thickness_A": 19.4, "surface_cell": {"a": 9.15, "b": 9.15, "gamma": 90.0}}}, "ground_state": {"method": "r²SCAN+rVV10", "program": "dft", "energy_above_hull_meV_per_atom": 2, "magnetic_order": "none"}, "notes_on_the_results": {"notes": ["The values leave out spin–orbit coupling, which takes the crystal's gap from 0.59 to 0.00 eV, and can move both band edges. If it inverts the bands, the real face may have states that cross the gap."]}, "run_times": {"this_property": ["The learned potential PET-OMat, first guess at the structure, which DFT may not use (16 atoms): 8 s on 4 vCPUs (AMD EPYC).", "The learned potential PET-OMat, screening and relaxations of candidate slabs, 3 runs (at most 128 atoms): from 60 s (1 face) to 2.6 min (8 faces) on 16 vCPUs (AMD EPYC), summing to 4.9 min.", "r²SCAN+rVV10 single point, 14 runs (cell with vacuum): from 19 s (32 atoms, 16 k-points) to 2.4 min (80 atoms, 12 k-points) on 16 vCPUs (AMD EPYC), summing to 17 min.", "r²SCAN+rVV10 single point, 4 runs: from 30 s (32 atoms, 4 k-points, cell with vacuum) to 48 s (16 atoms, 96 k-points) on 4 vCPUs (AMD EPYC), summing to 2.6 min.", "r²SCAN+rVV10 relaxation in a fixed cell, 8 runs (cell with vacuum): from 21 s (32 atoms, 9 k-points, 4 steps) to 4.0 min (80 atoms, 9 k-points, 6 steps) on 16 vCPUs (AMD EPYC), summing to 14 min.", "r²SCAN+rVV10 single point with band energies, 4 runs (cell with vacuum): from 43 s (48 atoms, 16 k-points, bands at 8 k-points) to 5.2 min (80 atoms, 8 k-points, bands at 14 k-points) on 16 vCPUs (AMD EPYC), summing to 14 min.", "r²SCAN+rVV10 single point with band energies, 2 runs (16 atoms, bands at 1 k-point): 9 s (3×3×3 k-mesh) and 15 s (4×4×4 k-mesh) on 4 vCPUs (AMD EPYC).", "HSE06 single point with band energies (16 atoms, 3×3×3 k-mesh, bands at 1 k-point): 28 s on 16 vCPUs (AMD EPYC).", "HSE06 single point (32 atoms, 4 k-points, cell with vacuum): 14 min on 16 vCPUs (AMD EPYC).", "HSE06 single point, 3 runs (48 atoms, 4 k-points, cell with vacuum): 54 to 74 min each on 32 vCPUs, summing to 3.1 h.", "Together these used 116 vCPU-hours.", "These runs were for 4 cuts of its faces together."]}}